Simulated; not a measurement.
{"formula": "HoZn3", "space_group": "Pnma", "property": "optical response and colour of a metal", "method": {"name": "r²SCAN", "program": "our DFT code", "known_error": "In our tests on 21 metals, its reflectance near 633 nm missed the measured one by 4 percentage points in the median, but by 19 to 28 in copper, TiN and AuAl₂, and in an earlier test by 38 in VN."}, "notes": ["The spectrum is that of independent particles, without local fields or spin–orbit coupling. The free electrons' damping isn't calculated, but taken as 0.1 eV. The transitions between bands are smeared by 0.1 eV, and their lifetimes, which would smooth peaks and dips, are left out.", "A reflectance is a flat surface's at normal incidence, and the colour is that of its mirror reflection in daylight. They and ε are means over polarisations. The film is free-standing and has that mean ε, and the sunlight is AM1.5G. The sphere is far smaller than the wavelength, and a value for a range is a mean over photon energy. The dip is the lowest clear local minimum from 390 to 750 nm, and its place is only rough.", "The 4f electrons of Ho are held in the core, so every transition from or to them is missing.", "The lowest plasmon is taken as the first energy at which ε₁ rises through zero with an ε₂ under 2, or under 5 if that zero is sharp. The strongest peak of energy loss can lie far higher. Over 8 eV ε₁ often grazes zero, so the plasmon can be many eV wide, and another zero could have counted. Its energy hasn't been tested against measurement.", "The remaining notes are on the crystal's structure and ground state.", "Ho is calculated as trivalent, with its 4f electrons held in the core, so their moment and levels are left out. Its PAW file is pslibrary's, regenerated with an added f projector that was set by agreement with VASP."], "caution": "The crystal's structure or ground state is in some doubt; see the notes after the results.", "structure": {"cell": {"a": 6.62, "b": 4.308, "c": 9.925}, "sites": [["Ho", "4c", 0.2198, 0.25, 0.1615], ["Zn", "4c", 0.0831, 0.25, 0.8534], ["Zn", "4c", 0.2795, 0.25, 0.4563], ["Zn", "4c", 0.4624, 0.25, 0.895]], "relaxed_in": "r²SCAN", "starting_structure": "a measured one from the Crystallography Open Database"}, "values": {"unscreened_plasma_energy_of_free_electrons_eV": 3.81, "least_unscreened_plasma_energy_over_polarisations_eV": 3.24, "polarisation_of_plasmon_and_onset": "along b", "lowest_plasmon_eV": 13.64, "interband_onset_eV": null, "reflectance_percent": {"450 nm": 55, "550 nm": 54, "633 nm": 56, "650 nm": 57}, "permittivity_at_633_nm": {"ε1": -2.1, "ε2": 20}, "dip_in_reflectance": {"wavelength_nm": 480, "reflectance_percent": 53}, "interband_ε2": {"0.5 eV": 62, "0.75 eV": 42, "1 eV": 41, "1.25 eV": 31, "1.5 eV": 30, "2 eV": 20, "3 eV": 15, "5 eV": 7.2}, "plasmonic_quality_−ε1/ε2_at_633_nm": 0.1, "colour_CIELAB": {"L*": 79, "a*": 1, "b*": 0, "C*": 1}, "sunlight_absorbed_by_an_opaque_piece_percent": 39, "daylight_through_a_10_nm_film_percent": 22, "width_of_hyperbolic_range_eV": 0.0, "absorption_of_a_small_sphere_in_water_um2_per_um3": {"400 to 700 nm": 14, "700 to 1350 nm": 4.8}, "mean_interband_ε2_from_800_to_2500_nm": 39}, "ground_state": {"method": "r²SCAN", "program": "our DFT code", "energy_above_hull_meV_per_atom": 0, "magnetic_order_without_4f_moments": "none"}, "notes_on_the_results": {"notes": ["The free electrons' plasma energy is 3.81 eV (3.8 along a, 4.3 along b and 3.2 along c). The plasmon is given for light polarised along b, where the crystal conducts best. That polarisation's ε₁ first rises through zero at 0.83 eV, but with an ε₂ of 41 that is too damped to count as a plasmon. The lowest zero that is sharp, or has little loss, is the plasmon at 13.64 eV.", "For light polarised along b, the ε₂ of the transitions between bands is already over 1 at 0.3 eV, the lowest energy that is looked at, so no onset is given. A clear window, in which it stays under 1 just above the plasmon, is looked for only where the plasmon lies under 5 eV.", "At 633 nm, by axis, ε is −1.9 + 17i along a, −5.7 + 16i along b and 1.4 + 27i along c. Depending on the polarisation, it reflects 53% along a, 58% along b and 58% along c, a contrast of 5 points.", "The absorption of a small sphere of it in water has no strong, clear peak between 0.5 and 5 eV, but rises to 74 μm² per μm³ by 5 eV. The sphere's plasmon needs ε₁ near −3.5 and a small ε₂.", "From 1.81 eV to 3.28 eV, ε₁ is negative for one polarisation and positive for another, and that is the widest of several such stretches. But to count as hyperbolic it has to be larger in size than ε₂ in both, and no such range is 0.05 eV wide. Within that stretch it comes nearest at 2.96 eV, where ε is −6.5 + 20i along a, 2.5 + 13i along b and −10 + 13i along c.", "The remaining notes are on the crystal's structure and ground state.", "Only estimates put some other structures of this formula higher, so one may still be lower. They rest partly on a stored DFT result in VASP's r²SCAN, shifted by a fit to the scale of our DFT code's r²SCAN, and partly on a structure that a learned potential relaxed, and DFT didn't."]}, "run_times": {"this_property": ["Our DFT code, r²SCAN single point with independent-particle optics (16 atoms, 210 k-points, 104 empty bands): 71 min on 4 vCPUs (AMD EPYC)."]}}